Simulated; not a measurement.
{"formula": "CsTlSnSe3", "space_group": "C2/m", "property": "Mössbauer parameters", "of": {"nucleus": "119Sn"}, "method": {"name": "r²SCAN+rVV10", "program": "dft", "known_error": "In our tests its isomer shifts missed 27 measured ones by 0.12 mm/s on average, and its splittings were typically a quarter off, and too large for tin(II)."}, "notes": ["The parameters are for atoms at rest. Velocities are for the γ ray of 23.87 keV. The splitting has the sign of eQVzz, for the excited level's tabulated quadrupole moment Q of −132 mb (Stone, IAEA, INDC(NDS)-0833, 2021).", "The isomer shift is against CaSnO₃ or SnO₂, from the density at the nucleus by a straight line that is fitted to the measured shifts of 27 sites. How well it ranks similar crystals hasn't been tested.", "Spin–orbit coupling is left out, which can move the gradients at and beside Tl and Sn. In our tests it moved some heavy elements' by next to nothing, and Bi's in Bi₂Se₃ by over half.", "Where the asymmetry is near 1, the signs and Vzz's axis say little.", "The remaining notes are on the crystal's structure and ground state.", "The gap in r²SCAN+rVV10 is typically 20 to 30% too narrow, by our tests."], "values": {"sites": {"Sn": {"isomer_shift_mm_per_s": 1.55, "quadrupole_splitting_mm_per_s": -0.96, "Vzz_1e21_V_per_m2": 10.5, "asymmetry": 0.82, "Vzz_axis": "along b"}}}, "structure": {"cell": {"a": 13.89, "b": 7.193, "c": 10.259, "beta": 124.8}, "sites": [["Cs", "4i", 0.1988, 0, 0.8346], ["Tl", "4i", 0.3983, 0, 0.6075], ["Sn", "4i", 0.1241, 0, 0.1986], ["Se", "4g", 0, 0.2649, 0], ["Se", "4i", 0.1186, 0, 0.4354], ["Se", "4i", 0.3264, 0, 0.2625]], "relaxed_in": "r²SCAN+rVV10", "starting_structure": "a calculated one, made by putting other elements into a structure from the Materials Project or the Crystallography Open Database and relaxing it with the learned potential PET-OMat"}, "ground_state": {"method": "r²SCAN+rVV10", "program": "dft", "energy_above_hull_meV_per_atom": 5, "magnetic_order": "none"}, "notes_on_the_results": {"notes": ["By Löwdin's projections, Sn's valence shell holds 1.23 s and 2.07 p electrons, of which the p orbital along the axis of Vzz holds 0.67 electrons, and the two across it 0.70 each on average. These counts move charge from anions to cations, so they compare only between sites with like neighbours, and to about 0.03 electron. In our tests an imbalance of under 0.2 electron followed the gradient poorly. In a few test crystals an s electron was worth about +3.6 mm/s of shift, and a p electron −0.4."]}, "run_times": {"this_property": ["r²SCAN+rVV10 single point with electric field gradients (12 atoms, 108 k-points): 10 s on 16 vCPUs (AMD EPYC).", "r²SCAN+rVV10 single point (12 atoms, 108 k-points): 20 s on 16 vCPUs (Intel Xeon).", "Together these used 8.0 vCPU-minutes."]}}